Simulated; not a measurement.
{"title": "A matched pair for the selective deposition of Mo: Mo(CO)₆, with BuNH₂ as the inhibitor, on W(110) and on Si₃N₄", "precursor": "Mo(CO)₆ [hexacarbonylmolybdenum]", "inhibitor": "BuNH₂ [butylamine]", "co-reactant": "H₂ [hydrogen]", "series": ["Selective deposition: each precursor, after BuNH₂ [butylamine], on two surfaces. The first is bare W(110), and the second is amorphous Si₃N₄ with 4.3 NH₂ and 4.3 NH per nm²", "Selective deposition: Mo(CO)₆ [hexacarbonylmolybdenum], after each inhibitor, on two surfaces. The first is bare W(110), and the second is amorphous Si₃N₄ with 4.3 NH₂ and 4.3 NH per nm²"], "method": "Plane-wave PAW DFT, on periodic slabs. Learned potentials quenched any glass and proposed the poses and paths, and r²SCAN+rVV10 refined the lowest, so it gives the structures, bond lengths and charges. The other functionals' energies are single points on those structures, with hybrids only where the slab has a gap. A lower pose or path may exist, and only a few sorts of first reaction were searched. On a layer those were up to three sorts at what is left of the surface, and one attack on the inhibitor.", "known_errors": "Such calculations failed our test of whether they predict a measured selectivity. A kinetic rule, which we fixed beforehand, turned their energies into a call of growth on one surface, on the other, or with no selectivity. It was right for 22 of 50 published cases (44%), where always saying “no selectivity” is right for 25. Of the 25 selective cases it got 6 and had 3 backwards, and it called 9 of the other 25 selective. Where all the functionals agreed it was right for 19 of 38. On 24 further cases it got 11, as does that same guess. This tests the slabs, the energies and that rule together, and says nothing of any one energy's accuracy. The simpler comparisons of rates that are given here weren't tested themselves, and neither they nor the methods' agreement should be read as a forecast of whether or where a film grows. Each surface is one small, ideal patch, which is taken to stay as it is. A rate is that of the most reactive site that was found, however scarce, so a face with few such sites can seem as reactive as one with many. Steps, grain boundaries, dirt, later reactions, the precursor's decomposition in the gas and the growth of nuclei are left out, so a ratio of first steps' rates isn't a film's selectivity. This method's transition states missed our check against measurements: r²SCAN+rVV10 put 18 of 19, mostly of small molecules on silicon and metals, lower against the gas than experiments do, and was off by 0.38 eV on average (76% of their mean size, or 3.7 decades in a rate at 250 °C), and rev-vdW-DF2 by 0.30 eV (59%). A second check judged r²SCAN+rVV10's mean errors by pass marks that we fixed beforehand. Its measurements are mostly of small molecules, and its desorptions mostly of weakly bound ones, near 200 K. The 55 free-energy barriers to desorption from metals were 22% off, mostly too high, which passes, but is no better than guessing one value for all (rev-vdW-DF2 was 30% off, mostly too low, and misses). Without Au and Ag r²SCAN+rVV10's error is 32%, which would miss. The 31 on bare oxides and graphite were 18% off, which passes (rev-vdW-DF2 was 29% off, and misses). The 20 prefactors of desorption were 1.5 decades off, mostly too high, which only just passes, but is no better than guessing one value for all. The 16 free-energy barriers to a first reaction on metals were 26% off, mostly too low, which misses (rev-vdW-DF2 was 26% off, mostly too low, and misses). The 14 free-energy barriers to a layer's decomposition on metals were 51% off, mostly too high, which misses, and is no better than guessing one value for all (rev-vdW-DF2 was 50% off, and misses). The worst was four times too high, in a perfect layer that left its fragments no free site, and 3 more layers gave no value. The 10 chances that a precursor reacts at a collision were 4.2 decades off, too high in 8, which misses, and is no better than guessing one value for all (rev-vdW-DF2 was 4.0 decades off, too high in 8, and misses). About half of those references are our estimates from the dose that saturates a face, whereas the calculation is for its best site. The 12 chances that H₂ or CH₄ reacts at a collision with a metal were 1.6 decades off, too high in 12, which passes (rev-vdW-DF2 was 1.0 decades off, too high in 10, and passes). The 43 full layers' densities were 27% off, which misses. On metals the outcome was right for 42 of 43 molecules that react on heating, and 18 of 27 that leave whole, which misses. Another 5 of its slowest cases hadn't ended. No rate was checked for a precursor of Mo, Ru or Hf, on a native oxide, or for any precursor on a layer. The Si₃N₄ slab isn't in its lowest form. The values here count from the slab as it was prepared, unless they say otherwise.", "definitions": "Energies are electronic ones, in eV, with no zero-point term. A binding energy, a top and a reaction energy count from the surface and the molecule apart, and are negative where they lie lower. A reaction's top is its highest saddle, or what stands in for one, and its products may lie higher still. Its barrier is that top above the whole molecule's bound state, as it's given. No barrier was searched between that state and the gas or a path's start, so the desorption barrier is taken as the binding's size. A reaction's values are those of the site where its path was followed, and its product may lie lower at another. A table of the fastest reaction's rates takes each method's own fastest at each temperature. But on a layer each reaction's way in from the gas was followed too, and gives the top where it's the harder step. A layer's loss counts from the intact layer, with any co-reactant apart. It's that of one of the better-held molecules, so a weaker one may go sooner, and the last ones later. A method that has no value for it is given r²SCAN+rVV10's in the fates. Those and the uptakes are a freshly dosed layer's, before any co-reactant. A star marks what is bound to the surface, and ·H a molecule or ligand that has taken up a hydrogen.", "rates": {"about": "Rates are by transition-state theory, from each named method's energies on r²SCAN+rVV10's structures, with a value for each temperature. The spread is the range of the methods' logarithms. rev-vdW-DF2 and optB88-vdW are close kin, so their agreement shows little. Gases are ideal, with their translation, rigid rotation, symmetry number and spin. Calculated vibrations are r²SCAN+rVV10's harmonic ones, of the whole molecule and of the surface's light atoms that it engages. A small imaginary one counts as real, and any under 50 cm⁻¹ is raised to that. Estimated vibrations come from a rule of ours, which turns a gas's rigid motions into soft vibrations and is fitted to calculated ones, so their prefactors are only typical ones. On 919 calculated states, most of them outside that fit, it misses the free energy's thermal part by 12% on average (about 13-fold in a rate at 280 °C), and by far more with bulky ligands, so it's shifted to match a like calculated state where there is one. For a bulky precursor that is bonded or reacting on an insulator's layer, that shift instead comes from fits of ours to how tightly its structure is held, made on about 4,000 calculated states. With each face left out in turn, they miss those states' thermal part by 5% on average (about threefold in a rate at 250 °C). They're less sure in the most crowded states, and at a top that is no saddle. On a conductor's layer the same fits are used, and are less sure, since they were made on insulators. They're corrected there by half of their mean miss on the clean face, for that precursor or else for others. Every site is taken to cover 0.2 nm², to match the calculated one, to ignore its neighbours and to trap each molecule that strikes it while it's empty. Desorption follows from that by detailed balance. “At once” marks a constant over kT/h, about 10¹³ s⁻¹, where this theory fails and no spread is given. A reaction's rate is how fast an unreacted site is converted for good, if that were its only reaction. A product can fall back until its by-product leaves, or until a further step uses it up, which is assumed to take a second. Only the time that a site spends unreacted is counted, so a rate can exceed that step's. A layer's group that leaves as a molecule counts as lost only once it's in the gas. An H atom that splits off an arriving molecule on a metal is assumed not to return. The rate includes the wait for a molecule, so it can't exceed the collisions, and methods that all reach that limit may still differ on the barrier. Tunnelling, other conformers and a weakly bound molecule's free gliding are left out, so the spread isn't the whole error. These are single steps on an ideal face, and not rates of growth.", "celsius": [150, 250, 350], "pressures_Pa": {"precursor": 10, "inhibitor": 100, "co-reactant": 100}}, "surfaces": {"W(110)": {"is": "bare W(110)", "work_function_eV": {"r²SCAN+rVV10": 4.99}}, "Si₃N₄": {"is": "amorphous Si₃N₄ with 4.3 NH₂ and 4.3 NH per nm²", "note": "This is one patch of 1.2 nm² of one glass, whose sites differ from each other and from other patches'. Its top has tetrahedra that share an edge, which may be unusually reactive.", "slab's_band_edges_from_the_vacuum_eV": {"r²SCAN+rVV10": {"highest_filled": -4.53, "lowest_empty": -0.76}, "HSE06-D3(BJ)": {"highest_filled": -5.15, "lowest_empty": -0.75}}}}, "precursor_on_the_clean_surfaces": {"W(110)": {"cell": "1.13 nm², 64 atoms before the gas, 3×3 k-points and 540 eV", "doubts": ["Some of these results are doubtful; see the notes after them."], "whole_molecule": {"held_by": "8 bonds between its C and the face's W, 4 bonds between its Mo and the face's W and 4 bonds between its O and the face's W", "shortest_distances_Å": {"its C to the face's W": 2.01, "its Mo to the face's W": 2.74, "its O to the face's W": 2.05}, "its_most_stretched_bond": "Mo–C, by 27%", "bader_charge_of_the_bound_molecule_e": -3.26, "binding_energy_eV": {"r²SCAN+rVV10": -5.52, "rev-vdW-DF2": -4.76, "optB88-vdW": -4.43, "spread": "1.09 eV (20%)"}, "vibrations": "calculated", "desorption": {"log10_prefactor_per_second_at_250_C": 19.9, "log10_rate_constant_per_second": {"r²SCAN+rVV10": [-46.4, -33.7, -25.1], "rev-vdW-DF2": [-37.3, -26.3, -18.9], "optB88-vdW": [-33.3, -23.1, -16.2], "spread": [13.1, 10.6, 8.9]}}}, "fastest_reaction_by_r²SCAN+rVV10_at_250_C": {"equation": "Mo(CO)₆ → Mo(CO)₅* + CO*", "doubts": ["Some of these results are doubtful; see the notes after them."], "sort": "scission of its Mo–CO bond", "lengths_at_its_top_Å": {"Mo–C, parting": 2.58}, "bader_charge_of_the_gas's_atoms_at_its_end_e": -3.26, "reaction_energy_eV": {"r²SCAN+rVV10": -6.22, "rev-vdW-DF2": -5.41, "optB88-vdW": -5.06, "spread": "1.16 eV (19%)"}, "vibrations": "calculated and estimated", "notes_on_the_results": {"doubts": ["A constrained structure stands in for its transition state, so its rate is rough.", "Its reaction energy is that of a lower form of the product, to which no way was calculated."]}}, "notes_on_the_results": {"doubts": ["The bound molecule has a bond far longer than in the gas (Mo–C, by 27%), so it's only loosely called whole."]}}, "Si₃N₄": {"whole_molecule": {"held_by": "1 hydrogen bond between its O and the face's H", "shortest_distances_Å": {"its O to the face's H": 2.25}, "bader_charge_of_the_bound_molecule_e": -0.04, "binding_energy_eV": {"r²SCAN+rVV10": -0.55, "rev-vdW-DF2": -0.41, "optB88-vdW": -0.62, "HSE06-D3(BJ)": -0.67, "ωB97M-V": -0.6, "spread": "0.26 eV (47%)"}, "vibrations": "calculated", "desorption": {"log10_prefactor_per_second_at_250_C": 16.8, "log10_rate_constant_per_second": {"r²SCAN+rVV10": [11.6, 12.6, "at once"], "rev-vdW-DF2": ["at once", "at once", "at once"], "optB88-vdW": [10.7, 11.9, 12.7], "HSE06-D3(BJ)": [10.1, 11.4, 12.3], "ωB97M-V": [10.9, 12.1, 12.8]}}}, "fastest_reaction_by_r²SCAN+rVV10_at_250_C": {"equation": "Mo(CO)₆ → Mo(CO)₅* + CO", "sort": "loss of its CO to the gas", "lengths_at_its_top_Å": {"Mo–C, parting": 2.66, "Mo–N, forming": 2.89}, "reaction_energy_with_the_by_product_in_the_gas_eV": {"r²SCAN+rVV10": -0.04, "rev-vdW-DF2": 0.04, "optB88-vdW": -0.15, "HSE06-D3(BJ)": -0.2, "ωB97M-V": -0.19, "spread": "0.24 eV"}, "desorption_barrier_of_the_by_product_eV": {"r²SCAN+rVV10": 0.32, "rev-vdW-DF2": 0.29, "optB88-vdW": 0.37, "HSE06-D3(BJ)": 0.35, "ωB97M-V": 0.32, "spread": "0.08 eV (25%)"}, "vibrations": "calculated", "log10_prefactor_per_second_at_250_C": 12.6}, "other_reactions": [{"equation": "Mo(CO)₆ → MoC₆O₆(NH₂)*, with what it took from the face in brackets", "doubts": ["Some of these results are doubtful; see the notes after them."], "r²SCAN+rVV10": {"reaction_energy_eV": -0.6}, "notes_on_the_results": {"doubts": ["Its reaction energy is that of a lower form of the product, to which no way was calculated."]}}]}}, "inhibitor_on_the_clean_surfaces": {"W(110)": {"cell": "1.13 nm², 64 atoms before the gas, 3×3 k-points and 510 eV", "whole_molecule": {"held_by": "1 bond between its N and the face's W", "shortest_distances_Å": {"its N to the face's W": 2.28}, "bader_charge_of_the_bound_molecule_e": 0.01, "binding_energy_eV": {"r²SCAN+rVV10": -1.8, "rev-vdW-DF2": -1.6, "optB88-vdW": -1.64, "spread": "0.20 eV (11%)"}, "vibrations": "calculated", "desorption": {"log10_prefactor_per_second_at_250_C": 18.1, "log10_rate_constant_per_second": {"r²SCAN+rVV10": [-2.4, 1.5, 4.2], "rev-vdW-DF2": [0.0, 3.5, 5.8], "optB88-vdW": [-0.6, 3.0, 5.4], "spread": [2.4, 2.0, 1.6]}}}, "fastest_reaction_by_r²SCAN+rVV10_at_250_C": {"equation": "BuNH₂ → C₄H₁₀N* + H*, by C–H scission", "doubts": ["Some of these results are doubtful; see the notes after them."], "sort": "scission of one of its C–H bonds", "lengths_at_its_top_Å": {"C–H, parting": 1.48}, "bader_charge_of_the_gas's_atoms_at_its_end_e": -0.95, "vibrations": "calculated", "log10_prefactor_per_second_at_250_C": 12.3, "notes_on_the_results": {"doubts": ["Its reaction energy is that of a lower form of the product, to which no way was calculated."]}}, "other_reactions": [{"equation": "BuNH₂ → C₄H₁₀N* + H*, by N–H scission"}]}, "Si₃N₄": {"whole_molecule": {"held_by": "1 bond between its N and the face's Si and 1 hydrogen bond between its H and the face's N", "shortest_distances_Å": {"its N to the face's Si": 2.08, "its H to the face's N": 2.15}, "bader_charge_of_the_bound_molecule_e": 0.0, "binding_energy_eV": {"r²SCAN+rVV10": -0.91, "rev-vdW-DF2": -0.82, "optB88-vdW": -0.95, "HSE06-D3(BJ)": -0.92, "ωB97M-V": -0.92, "spread": "0.13 eV (14%)"}, "vibrations": "calculated", "desorption": {"log10_prefactor_per_second_at_250_C": 18.4, "log10_rate_constant_per_second": {"r²SCAN+rVV10": [9.2, 11.0, 12.2], "rev-vdW-DF2": [10.4, 11.9, 12.9], "optB88-vdW": [8.8, 10.6, 11.9], "HSE06-D3(BJ)": [9.2, 11.0, 12.2], "ωB97M-V": [9.2, 10.9, 12.1], "spread": [1.6, 1.3, 1.0]}}}, "fastest_reaction_by_r²SCAN+rVV10_at_250_C": {"equation": "BuNH₂ → C₄H₁₁N*, with new covalent bonds, with further changes of bonds", "doubts": ["Some of these results are doubtful; see the notes after them."], "sort": "a reaction in which the face's N–Si bond parts", "lengths_at_its_top_Å": {"N–Si, parting": 2.35, "N–Si, forming": 2.24}, "bader_charge_of_the_gas's_atoms_at_its_end_e": -0.01, "vibrations": "calculated", "log10_prefactor_per_second_at_250_C": 13.2, "notes_on_the_results": {"doubts": ["Bonds other than its own changed too, and the energies include that.", "Its reaction energy is that of a lower form of the product, to which no way was calculated."]}}, "other_reactions": [{"equation": "BuNH₂ → C₄H₁₀N* + H*, by N–H scission, opening one of the face's Si–N bonds", "notes_on_the_results": {"doubts": ["At 250 °C its product mostly falls back."]}}, {"equation": "NH₂* + BuNH₂ → C₄H₁₀N* + NH₃", "doubts": ["Some of these results are doubtful; see the notes after them."], "r²SCAN+rVV10": {"reaction_energy_with_the_by_product_in_the_gas_eV": -0.2}, "notes_on_the_results": {"doubts": ["A stretch of its way has no located saddle, and a higher one may lie there."]}}]}}, "inhibitor_layers": {"W(110)": {"form": "a layer of C₄H₁₀N from BuNH₂, held by N–W bonds (BuNH₂ → C₄H₁₀N* + ½ H₂)", "molecules_in_the_cell": 9, "molecules_per_nm2": 6.1, "height_Å": 7.3, "bonds_to_the_face": {"N–W": {"for_each_molecule": 2.0, "mean_Å": 2.2}}, "share_of_the_face_hidden_from_above": 1.0, "widest_opening_from_above_Å": 0.0, "widest_opening_with_one_missing_Å": 0.4, "energy_of_adding_the_first_eV": {"r²SCAN+rVV10": -1.8, "rev-vdW-DF2": -1.68, "optB88-vdW": -1.74, "spread": "0.12 eV (7%)"}, "loss_by_heat": {"equation": "C₄H₁₀N* → C₄H₉N + H*", "doubts": ["Some of these results are doubtful; see the notes after them."], "reaction_energy_with_the_by_product_in_the_gas_eV": {"r²SCAN+rVV10": 1.78, "rev-vdW-DF2": 1.58, "optB88-vdW": 1.79, "spread": "0.21 eV (12%)"}, "vibrations": "calculated", "log10_rate_per_molecule_per_second": {"r²SCAN+rVV10": [1.1, 4.5, 6.3], "rev-vdW-DF2": [3.0, 5.0, 6.3], "optB88-vdW": [1.0, 3.8, 5.4], "spread": [2.0, 1.2, 0.9]}, "notes_on_the_results": {"doubts": ["The layer is crowded, in that its weakest molecule gains 0.7 eV less than a lone one in r²SCAN+rVV10. Any one molecule's loss can relieve that, so a fast loss may only thin the layer."]}}}, "Si₃N₄": {"doubts": ["Some of these results are doubtful; see the notes after them."], "height_Å": 4.5, "bonds_to_the_face": {"N–Si": {"for_each_molecule": 1.0, "mean_Å": 2.02}}, "hydrogen_bonds": {"its N–H to the face's N": {"for_each_molecule": 1.0, "mean_Å": 2.07}}, "share_of_the_face_hidden_from_above": 0.51, "widest_opening_from_above_Å": 5.2, "widest_opening_with_one_missing_Å": 8.0, "face's_protons_left_in_the_cell": {"N–H": 15}, "energy_of_adding_the_first_eV": {"r²SCAN+rVV10": -1.47, "rev-vdW-DF2": -1.35, "optB88-vdW": -1.51, "HSE06-D3(BJ)": -1.39, "ωB97M-V": -1.4, "spread": "0.16 eV (11%)"}, "loss_by_heat": {"equation": "C₄H₁₁N* → C₄H₈ + H₂N* + H*", "doubts": ["Some of these results are doubtful; see the notes after them."], "reaction_energy_with_the_by_product_in_the_gas_eV": {"r²SCAN+rVV10": 0.42, "rev-vdW-DF2": 0.4, "optB88-vdW": 0.5, "HSE06-D3(BJ)": 0.58, "ωB97M-V": 0.41, "spread": "0.18 eV (43%)"}, "vibrations": "calculated", "log10_rate_per_molecule_per_second": {"r²SCAN+rVV10": [-5.8, -2.3, 0.0], "rev-vdW-DF2": [-5.3, -1.9, 0.4], "optB88-vdW": [-5.5, -2.1, 0.2], "HSE06-D3(BJ)": [-7.1, -3.4, -0.9], "ωB97M-V": [-6.8, -3.1, -0.7], "spread": [1.8, 1.5, 1.3]}, "notes_on_the_results": {"doubts": ["Another proposed path, which might be lower, came to nothing in DFT.", "The layer is crowded, in that its weakest molecule gains 0.8 eV less than a lone one in r²SCAN+rVV10. Any one molecule's loss can relieve that, so a fast loss may only thin the layer."]}}, "notes_on_the_results": {"doubts": ["The layer that we call full hides 51% of the face, not counting the face's own groups, and has an opening 5.2 Å wide. Molecules in another form might fill that."]}}}, "precursor_on_a_full_layer": {"W(110)": {"note": "These take the layer as given, though r²SCAN+rVV10 doesn't show it to stay at 150 or 250 or 350 °C.", "cell": "1.48 nm², with 219 atoms in the slab and its layer, 2×2 k-points and a cutoff of 540 eV", "whole_molecule": {"held_by": "no bond or hydrogen bond, going by distances", "shortest_distances_Å": {"its O to an inhibitor's H": 2.62}, "height_of_its_Mo_above_the_undisturbed_layer's_highest_heavy_atom_Å": 4.0, "bader_charge_of_the_bound_molecule_e": -0.08, "binding_energy_eV": {"r²SCAN+rVV10": -0.34, "rev-vdW-DF2": -0.27, "optB88-vdW": -0.45, "spread": "0.18 eV (53%)"}, "vibrations": "estimated", "desorption": {"log10_rate_constant_per_second": {"r²SCAN+rVV10": ["at once", "at once", "at once"], "rev-vdW-DF2": ["at once", "at once", "at once"], "optB88-vdW": [12.4, "at once", "at once"]}}}, "reactions": "No attack on the inhibitor was searched, since none of the usual sorts suits it and this precursor. The products of scission of its Mo–CO bond didn't keep their bonds as DFT relaxed them."}, "Si₃N₄": {"note": "These take the layer as given, though r²SCAN+rVV10 doesn't show it to stay at 150 or 350 °C.", "not_searched": ["No attack on the inhibitor was searched, since none of the usual sorts suits it and this precursor."], "whole_molecule": {"held_by": "no bond or hydrogen bond, going by distances", "shortest_distances_Å": {"its O to the face's H": 2.45}, "height_of_its_Mo_above_the_undisturbed_layer's_highest_heavy_atom_Å": 0.8, "bader_charge_of_the_bound_molecule_e": -0.05, "binding_energy_eV": {"r²SCAN+rVV10": -0.58, "rev-vdW-DF2": -0.47, "optB88-vdW": -0.78, "HSE06-D3(BJ)": -0.63, "ωB97M-V": -0.66, "spread": "0.31 eV (53%)"}, "vibrations": "estimated", "desorption": {"log10_prefactor_per_second_at_250_C": 16.4, "log10_rate_constant_per_second": {"r²SCAN+rVV10": [10.8, 11.9, 12.6], "rev-vdW-DF2": [12.1, 12.9, "at once"], "optB88-vdW": [8.4, 10.0, 11.0], "HSE06-D3(BJ)": [10.2, 11.4, 12.2], "ωB97M-V": [9.9, 11.2, 12.0], "spread": [3.7, 2.9, null]}}}, "fastest_reaction_by_r²SCAN+rVV10_at_250_C": {"equation": "Mo(CO)₆ → Mo(CO)₅* + CO", "sort": "loss of its CO to the gas", "lengths_at_its_top_Å": {"Mo–C, parting": 2.78, "Mo–N, forming": 2.84}, "reaction_energy_with_the_by_product_in_the_gas_eV": {"r²SCAN+rVV10": -0.01, "rev-vdW-DF2": 0.11, "optB88-vdW": -0.16, "HSE06-D3(BJ)": -0.15, "ωB97M-V": -0.15, "spread": "0.27 eV"}, "desorption_barrier_of_the_by_product_eV": {"r²SCAN+rVV10": 0.25, "rev-vdW-DF2": 0.23, "optB88-vdW": 0.32, "HSE06-D3(BJ)": 0.25, "ωB97M-V": 0.26, "spread": "0.09 eV (36%)"}, "vibrations": "calculated and estimated", "log10_prefactor_per_second_at_250_C": 12.5, "notes_on_the_results": {"doubts": ["The search met a form of the layer that lies 0.20 eV below the one that it was given, and its energies count from that."]}}, "other_reactions": [{"equation": "Mo(CO)₆ → MoC₆O₆(NH₂)*, with what it took from the face in brackets", "doubts": ["Some of these results are doubtful; see the notes after them."], "r²SCAN+rVV10": {"reaction_energy_eV": -0.74}, "notes_on_the_results": {"doubts": ["At 250 °C its product mostly falls back.", "Other bonds changed too, or an inhibitor was pushed up, and the energies include that."]}}]}}, "precursor_on_a_layer_with_one_molecule_missing": {"W(110)": {"note": "These take the layer as given, though r²SCAN+rVV10 doesn't show it to stay at 150 or 250 or 350 °C.", "cell": "1.48 nm², with 204 atoms in the slab and its layer, 2×2 k-points and a cutoff of 540 eV", "doubts": ["Some of these results are doubtful; see the notes after them."], "not_searched": ["No attack on the inhibitor was searched, since none of the usual sorts suits it and this precursor."], "whole_molecule": {"held_by": "no bond or hydrogen bond, going by distances", "shortest_distances_Å": {"its O to an inhibitor's H": 2.42}, "height_of_its_Mo_above_the_undisturbed_layer's_highest_heavy_atom_Å": 2.5, "bader_charge_of_the_bound_molecule_e": -0.07, "binding_energy_eV": {"r²SCAN+rVV10": -0.4, "rev-vdW-DF2": -0.35, "optB88-vdW": -0.59, "spread": "0.24 eV (60%)"}, "vibrations": "estimated", "desorption": {"log10_rate_constant_per_second": {"r²SCAN+rVV10": [12.9, "at once", "at once"], "rev-vdW-DF2": ["at once", "at once", "at once"], "optB88-vdW": [10.8, 11.9, 12.6]}}}, "notes_on_the_results": {"doubts": ["The whole precursor also has a lower state between the inhibitors. The rates don't wait in it, and so may be too high where it's cool."]}}, "Si₃N₄": {"note": "These take the layer as given, though r²SCAN+rVV10 doesn't show it to stay at 150 or 350 °C.", "not_searched": ["No attack on the inhibitor was searched, since none of the usual sorts suits it and this precursor."], "whole_molecule": {"held_by": "hydrogen bonding of its O to the face's H", "shortest_distances_Å": {"its O to the face's H": 2.18}, "height_of_its_Mo_above_the_undisturbed_layer's_highest_heavy_atom_Å": -0.1, "bader_charge_of_the_bound_molecule_e": -0.04, "binding_energy_eV": {"r²SCAN+rVV10": -0.59, "rev-vdW-DF2": -0.47, "optB88-vdW": -0.77, "HSE06-D3(BJ)": -0.7, "ωB97M-V": -0.67, "spread": "0.30 eV (51%)"}, "vibrations": "estimated", "desorption": {"log10_prefactor_per_second_at_250_C": 16.4, "log10_rate_constant_per_second": {"r²SCAN+rVV10": [10.7, 11.8, 12.5], "rev-vdW-DF2": [12.1, 13.0, "at once"], "optB88-vdW": [8.6, 10.1, 11.1], "HSE06-D3(BJ)": [9.4, 10.7, 11.6], "ωB97M-V": [9.7, 11.0, 11.9], "spread": [3.5, 2.9, null]}}}, "fastest_reaction_by_r²SCAN+rVV10_at_250_C": {"equation": "Mo(CO)₆ → Mo(CO)₅* + CO", "sort": "loss of its CO to the gas", "lengths_at_its_top_Å": {"Mo–C, parting": 2.81, "Mo–N, forming": 2.97}, "reaction_energy_with_the_by_product_in_the_gas_eV": {"r²SCAN+rVV10": 0.08, "rev-vdW-DF2": 0.23, "optB88-vdW": -0.02, "HSE06-D3(BJ)": -0.06, "ωB97M-V": -0.06, "spread": "0.29 eV"}, "vibrations": "calculated and estimated", "log10_prefactor_per_second_at_250_C": 12.2}, "other_reactions": [{"equation": "Mo(CO)₆ → MoC₆O₆(NH₂)*, with what it took from the face in brackets", "r²SCAN+rVV10": {"reaction_energy_eV": -0.79}}]}}, "comparison": {"about": "These are calculated steps on ideal slabs, and no forecast of whether or where a film grows, even where the methods agree. A rule that we built on such steps called 22 of 50 published cases of selective deposition rightly (44%), where always saying “no selectivity” gets 25. What follows comes from the same states as the rates above. The precursor's uptake is how often an empty site gains it for at least a second. Where the bound molecule stays that long, every collision is assumed to count, less any that a calculated saddle before that state turns back. Otherwise it's the collisions times the chance of its likeliest reaction that leaves its central atom there. It has a range where a product can fall back or carry that atom off, or where the whole molecule, if it ignored its neighbours, would fill most sites but leaves within a second, as the further step that uses that state up takes a second or no time. Where r²SCAN+rVV10 has a by-product leave within that second, its calculated exit is the further step, and gives no range. By our own criterion the inhibitor stays where a lone molecule takes the layer's form within 100 s at 100 Pa, and then can't return to the gas within a second. A form that loses an H to a metal, or an acidic one to a bare metallic nitride's N or a metal's adsorbed O (whose hop to the metal is assumed), stays instead unless it's over 0.2 eV uphill in free energy, with that H adsorbed or gone as H₂ at 0.1 Pa, and always where we lack the H's energy. The layer is then taken to be complete, unless heat removes one of its molecules, or takes one over the top of a scission on a metal (other than a β hydrogen's), within a second, which may only thin it, and the precursor then has no rate. Nor has it where a form that wouldn't last crosses such a top, or loses one of two fragments other than H, sooner than it returns to the gas. Otherwise, where no form stays the surface is taken to be clean, though a few molecules may still break there, and where only another form does, whose layer wasn't calculated, the precursor has no rate. A layer is full by our own cut-off on what a further molecule gains, and a missing molecule's site is as it was before the inhibitor came. Further bonds, cross-links and reactions of a molecule's leftover ligands are left out, and only a few sorts of loss were searched. A form that has given off a by-product is assumed not to return, though on a hydroxylated oxide it might, by taking a neighbouring OH's proton.", "the_inhibitor's_fate": {"W(110)": {"r²SCAN+rVV10": ["thins or decomposes", "thins or decomposes", "thins or decomposes"], "rev-vdW-DF2": ["thins or decomposes", "thins or decomposes", "thins or decomposes"], "optB88-vdW": ["thins or decomposes", "thins or decomposes", "thins or decomposes"]}, "Si₃N₄": {"r²SCAN+rVV10": ["reacts too slowly to stay", "stays but may not fill its layer", "doesn't stay"], "rev-vdW-DF2": ["reacts too slowly to stay", "reacts too slowly to stay", "doesn't stay"], "optB88-vdW": ["stays but may not fill its layer", "stays but may not fill its layer", "doesn't stay but may change the face"], "HSE06-D3(BJ)": ["reacts too slowly to stay", "reacts too slowly to stay", "doesn't stay"], "ωB97M-V": ["reacts too slowly to stay", "reacts too slowly to stay", "doesn't stay"]}}, "log10_of_the_precursor's_uptake_on_W(110)_over_that_on_Si₃N₄": {"without the inhibitor": {"r²SCAN+rVV10": [11.8, 10.3, 9.3], "rev-vdW-DF2": [13.2, 11.5, 10.3], "optB88-vdW": [10.4, 9.2, 8.4], "spread": [2.8, 2.3, 1.9]}}, "at_250_C": {"the inhibitor": "By r²SCAN+rVV10, on W(110) the inhibitor thins or decomposes, and on Si₃N₄ it stays but may not fill its layer. On W(110) heat removes a better-held molecule of the layer in about 10^-5 s (C₄H₁₀N* → C₄H₉N + H*, +1.8 eV), which may only thin it, as it's crowded. What that leaves can differ from the calculated gap. On W(110) the layer's form comes from scission of its N–H bond, but a lone molecule mostly reacts by scission of one of its C–H bonds, from which no way to that form was calculated. On Si₃N₄ heat removes a better-held molecule of the layer in very roughly 10^2 s (C₄H₁₁N* → C₄H₈ + H₂N* + H*, +0.4 eV), which may only thin it, as it's crowded. What that leaves can differ from the calculated gap. On Si₃N₄ the full layer's free energy is about 0.9 eV a cell above that of the clean face, so it may not fill. On Si₃N₄ the layer that we call full hides only 51% of the face, not counting any groups of the face's own. On Si₃N₄ no rate is given for the layer's loss by H₂. By rev-vdW-DF2, HSE06-D3(BJ) and ωB97M-V, on Si₃N₄ it reacts too slowly to stay.", "without the inhibitor": "By r²SCAN+rVV10, on W(110) the precursor binds by 5.5 eV and stays, and is assumed to be taken up at every collision, which is an upper limit, as any barrier on its way in is left out. On W(110) its bound state already has a bond far longer than in the gas, and so is partly reacted. On Si₃N₄ the precursor is taken up by reacting (Mo(CO)₆ → Mo(CO)₅* + CO), at about 10^-6 s⁻¹. Its calculated uptake is at least tenfold faster on W(110) by all 3 methods."}}, "run_times": {"about": "Measured hours of all the calculations that this pair draws on, most of which other records share. A card is a GPU.", "programs": ["dft", "dft", "PET-MAD-S 1.6.0", "dft-python", "simple-dftd3 1.7"], "r²SCAN+rVV10": {"core_hours": 1937.82}, "rev-vdW-DF2": {"core_hours": 253.6}, "optB88-vdW": {"core_hours": 217.28}, "HSE06-D3(BJ)": {"core_hours": 21.37, "card_hours": 0.12}, "ωB97M-V": {"core_hours": 96.66, "card_hours": 0.19}, "searches, and other runs": {"core_hours": 747.74, "card_hours": 0.32}}}